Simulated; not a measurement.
{"formula": "Tb3WO6(BO3)", "space_group": "P6_3", "property": "lattice thermal conductivity", "of": {"temperature_K": 300}, "method": {"name": "the phonons' Boltzmann equation with three-phonon, four-phonon and isotope scattering, and wave-like tunnelling between branches, on forces from r²SCAN", "program": "Our DFT code, phono3py 4.13 and FourPhonon 1.3, with our own scripts for the force constants", "known_error": "In our test of r²SCAN near 300 K on 44 crystals that are bonded in three dimensions, it lay typically 13% above single crystals' measured values and 50% above polycrystals', and one in ten was off by a factor of 2."}, "notes": ["The crystal is taken as perfectly ordered, and any mixing of its elements on one kind of site, as in a solid solution, would usually lower the conductivity, and greatly if their masses differ widely.", "The conductivity is a mean over directions, for the perfect lattice as it is at 0 K, whether or not that survives to this temperature.", "The force constants were fitted to the forces in 50 randomly displaced supercells, with Born charges found by perturbation theory in our DFT code with r²SCAN.", "The strongest bonds set the cubic forces' share, which says little of a loosely held atom.", "The carriers' medians are weighted by the heat that each mode carries, and that of the free path needn't be the product of the other two. These medians follow whichever modes still carry the heat, so more scattering can raise them.", "Branches are counted from the lowest at each wavevector.", "The phonons' mesh has 225 wavevectors, and a listed mode's share of the heat is that of all its equivalent wavevectors together. The modes nearest Γ also stand for the longer waves that the mesh misses, so their shares, and those of the lowest frequencies, depend on the mesh.", "Tunnelling between branches is in the conductivity, and is left out of the shares of the heat and of the medians.", "The 4f levels of Tb, which scatter phonons and hold heat in a real crystal, are left out.", "An element's sites are numbered in the order in which the structure lists them.", "Wavevectors q are in the reciprocal axes of the conventional cell.", "Our tests of these vibrations against measurement had no crystal with a partly filled 4f shell in the core.", "The values leave out spin–orbit coupling.", "The remaining notes are on the crystal's structure and ground state.", "Tb is calculated as trivalent, with its 4f electrons held in the core, so their moment and levels are left out. Its PAW file is pslibrary's, regenerated with an added f projector that was set by agreement with VASP.", "Tb's filled 4f level can really lie above the anions' bands, and narrow the gap greatly.", "The gap in r²SCAN is usually too narrow, unless a real 4f level lies inside it.", "The ground state's values with spin–orbit coupling are our DFT code's without it, plus the changes that VASP finds in r²SCAN, since our DFT code can't add it with our PAW files that hold 4f electrons in the core."], "values": {"conductivity_W_per_m_K": 2.9, "conductivity_by_axis_W_per_m_K": {"a": 2.6, "b": 2.6, "c": 3.6}, "isotopically_pure_conductivity_W_per_m_K": 3.0, "conductivity_in_100_nm_grains_W_per_m_K": 2.2, "conductivity_by_axis_within_one_100_nm_grain_W_per_m_K": {"a": 2.0, "b": 2.0, "c": 2.6}, "frequency_below_which_heat_is_carried_in_100_nm_grains_cm-1": {"50%": 57, "90%": 204}, "percent_of_heat_by_the_lowest_three_branches_in_100_nm_grains": 71, "lattice_thermal_diffusivity_mm2_per_s": 1.2, "isochoric_heat_capacity_MJ_per_m3_K": 2.52, "heat_carriers": {"median_free_path_nm": 27, "median_speed_km_per_s": 2.7, "median_lifetime_ps": 8.8, "percent_of_heat_capacity_that_carries_half_the_heat": 0.64}, "frequency_below_which_heat_is_carried_cm-1": {"50%": 47, "90%": 134}, "percent_of_heat_by_frequency_cm-1": {"0 to 50": 55, "50 to 100": 31, "100 to 150": 6, "150 to 200": 2, "200 to 250": 1, "250 to 300": 1, "over 300": 5}, "percent_of_heat_by_branch": {"1": 22, "2": 36, "3": 20, "4": 3, "5": 2, "6": 2, "7 to 84": 15}, "modes_that_carry_the_most_heat": [{"branch": 2, "at": "q = (1/5, 0, 1/9)", "equivalent_wavevectors": 12, "frequency_cm-1": 34, "speed_km_per_s": 2.8, "lifetime_ps": 40, "percent_of_heat": 13.2}, {"branch": 1, "at": "q = (1/5, 0, 1/9)", "equivalent_wavevectors": 12, "frequency_cm-1": 32, "speed_km_per_s": 2.7, "lifetime_ps": 18, "percent_of_heat": 5.5}, {"branch": 3, "at": "q = (1/5, 0, 0)", "equivalent_wavevectors": 6, "frequency_cm-1": 47, "speed_km_per_s": 4.8, "lifetime_ps": 8.8, "percent_of_heat": 5.2}, {"branch": 3, "at": "q = (1/5, 0, 1/9)", "equivalent_wavevectors": 12, "frequency_cm-1": 58, "speed_km_per_s": 4.5, "lifetime_ps": 6.0, "percent_of_heat": 5.1}, {"branch": 3, "at": "q = (0, 0, 1/9)", "equivalent_wavevectors": 2, "frequency_cm-1": 38, "speed_km_per_s": 5.4, "lifetime_ps": 27, "percent_of_heat": 5.1}, {"branch": 2, "at": "q = (1/5, 0, 0)", "equivalent_wavevectors": 6, "frequency_cm-1": 26, "speed_km_per_s": 2.8, "lifetime_ps": 25, "percent_of_heat": 5.0}, {"branch": 1, "at": "q = (1/5, 0, 0)", "equivalent_wavevectors": 6, "frequency_cm-1": 25, "speed_km_per_s": 2.7, "lifetime_ps": 24, "percent_of_heat": 4.5}, {"branch": 2, "at": "q = (1/5, 1/5, 1/9)", "equivalent_wavevectors": 12, "frequency_cm-1": 48, "speed_km_per_s": 2.7, "lifetime_ps": 13, "percent_of_heat": 3.0}], "heat_capacity_weighted_anharmonic_linewidth_percent_of_frequency": 2.5, "cubic_forces_at_classical_thermal_displacements_percent_of_harmonic": 14, "four_phonon_percent_of_heat_carrying_phonons_scattering": 5, "tunnelling_percent_of_conductivity": 14}, "structure": {"cell": {"a": 8.478, "c": 5.363}, "sites": [["Tb", "6c", 0.0833, 0.358, 0], ["W", "2b", "1/3", "2/3", 0.458], ["B", "2a", 0, 0, 0.3368], ["O", "6c", 0.0523, 0.181, 0.3462], ["O", "6c", 0.1337, 0.619, 0.2245], ["O", "6c", 0.1977, 0.7315, 0.6653]], "relaxed_in": "r²SCAN", "starting_structure": "a calculated one from the Materials Project"}, "ground_state": {"method": "r²SCAN", "program": "our DFT code", "energy_above_hull_meV_per_atom": 3, "magnetic_order_without_4f_moments": "none"}, "notes_on_the_results": {"notes": ["The conductivity would be 4% higher without four-phonon scattering, and unchanged in the relaxation-time approximation.", "Our own correction for the longest sound waves, which phono3py's mesh samples poorly, gives 16% of the conductivity.", "The grains' walls are taken to scatter every phonon. The conductivity in grains includes 0.43 W/(m K) of tunnelling, which was calculated again with the walls' scattering added to the modes' widths. The values by axis within one grain include tunnelling.", "Tunnelling isn't calculated again for the mean values without four-phonon scattering and with one isotope of each element, but is held at 0.42 W/(m K).", "By the fitted force constants, the lowest optical mode at Γ is 94 cm⁻¹, moving the atoms mostly perpendicular to c, with 81% of its kinetic energy on Tb and 18% on O (13% on O3); and the lowest mode of the waves that double the cell, at M, is 57 cm⁻¹, moving the atoms mostly along c, with 61% of its kinetic energy on Tb, 22% on O (11% on O1) and 15% on W. A mode can be low because its atoms are heavy, so these shares needn't show which atom is held most loosely.", "A separate calculation of its harmonic spectrum, by frozen waves, found no imaginary mode at its own wavevectors."]}, "run_times": {"this_property": ["Drawing of randomly displaced supercells: 3 s on 4 vCPUs (AMD EPYC).", "Our DFT code, r²SCAN single point, 54 runs: from 9 s (84 atoms, 4 k-points) to 46 s (140 atoms, 2×2×2 k-mesh) on 16 vCPUs (AMD EPYC), summing to 16 min.", "Our DFT code, r²SCAN DFPT permittivity and Born charges with their ground state (28 atoms, 45 k-points): 2.3 min on 16 vCPUs (AMD EPYC).", "phono3py and FourPhonon, phonon Boltzmann transport with three-phonon scattering and randomly sampled four-phonon processes, after a fit of force constants to given forces (28 atoms, 225 three-phonon q-points): 3.2 min on 16 vCPUs (AMD EPYC).", "Together these used 5.8 vCPU-hours."]}}